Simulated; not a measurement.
{"formula": "CuHg2GaTe4", "space_group": "I-42m", "property": "Seebeck coefficient against doping and temperature", "of": {"carriers": "electrons"}, "method": {"name": "Boltzmann equation at a constant relaxation time, on r²SCAN's bands with spin–orbit coupling and without rVV10", "program": "The DFT code and BoltzTraP2 26.3.1", "known_error": "In our tests on six undoped semimetals at 300 K, it had the wrong sign in four, and missed the measured coefficients by 9 to 177 μV/K. In later tests with the DFT code on ScAs and WSi₂, whose bands overlap by over 1 eV, it had the right signs, and missed their small coefficients by up to 7 μV/K. In our tests on 18 doped crystals with gaps under 1 eV in r²SCAN, it missed 76 measured coefficients by 24 μV/K in the median, and nine in ten by under 100."}, "notes": ["BoltzTraP2 interpolated the bands from 136 k-points that symmetry leaves distinct, and misses further points near the edges by about 2 meV.", "The undoped values hang on the gap, and the coefficient above all on the assumption that electrons and holes have the same relaxation time.", "Each mass is that of one parabolic band with as many electrons and the same conductivity or Seebeck coefficient. Those are of the electrons alone, and count the undoped crystal's own among them.", "The values without an axis are for grains of all orientations side by side.", "While one sign of carrier conducts, the coefficient depends on how the relaxation time changes with energy, and not on its length. The second set of values has scattering in proportion to the density of states, which in doped crystals missed measurements by more, nearly always falling short, and sometimes had the wrong sign.", "Doping only moves the Fermi level in the static crystal's bands, which is crude at 10²¹ per cm³. Phonon drag and polarons are left out, and whether the crystal can be so doped or so heated isn't calculated.", "The remaining notes are on the crystal's structure and ground state.", "r²SCAN+rVV10 puts Cu's and Ag's filled d levels too high, so such a compound's gap is typically 0.6 to 1.1 eV too narrow, and can close."], "caution": "Some of these results are doubtful; see the notes after them.", "structure": {"cell": {"a": 6.214, "c": 12.686}, "sites": [["Cu", "2a", 0, 0, 0], ["Hg", "4d", 0, 0.5, 0.25], ["Ga", "2b", 0, 0, 0.5], ["Te", "8i", 0.245, 0.245, 0.1117]], "relaxed_in": "r²SCAN+rVV10", "starting_structure": "a calculated one, made by putting other elements into a structure from the Materials Project or the Crystallography Open Database and relaxing it with the learned potential PET-OMat"}, "values": {"net_doping_per_cm3": [1e+18, 1e+19, 1e+20, 1e+21], "seebeck_coefficient_microvolt_per_K": {"300 K": [-94, -41, null, null], "600 K": [-81, -81, null, null], "900 K": [-71, -104, null, null]}, "seebeck_coefficient_with_scattering_by_density_of_states_microvolt_per_K": {"300 K": [-45, 1, null, null], "600 K": [-48, -5, null, null], "900 K": [-41, -17, null, null]}, "seebeck_coefficient_by_axis_microvolt_per_K": {"a": {"300 K": [-93, -40, null, null], "600 K": [-84, -79, null, null], "900 K": [-76, -105, null, null]}, "c": {"300 K": [-99, -44, null, null], "600 K": [-72, -86, null, null], "900 K": [-57, -102, null, null]}}, "conductivity_over_relaxation_time_1e18_per_ohm_m_s": {"300 K": [0.61, 2.9, null, null], "600 K": [1.2, 2.8, null, null], "900 K": [2.1, 2.9, null, null]}, "conductivity_over_relaxation_time_by_axis_1e18_per_ohm_m_s": {"a": {"300 K": [0.71, 3.2, null, null], "600 K": [1.3, 3.1, null, null], "900 K": [2.3, 3.2, null, null]}, "c": {"300 K": [0.41, 2.3, null, null], "600 K": [0.91, 2.2, null, null], "900 K": [1.7, 2.4, null, null]}}, "undoped_seebeck_coefficient_microvolt_per_K": {"300 K": -84, "600 K": -69, "900 K": -64}, "undoped_seebeck_coefficient_with_scattering_by_density_of_states_microvolt_per_K": {"300 K": -88, "600 K": -57, "900 K": -44}, "undoped_seebeck_coefficient_by_axis_microvolt_per_K": {"a": {"300 K": -95, "600 K": -74, "900 K": -70}, "c": {"300 K": -48, "600 K": -54, "900 K": -48}}, "undoped_conductivity_over_relaxation_time_1e18_per_ohm_m_s": {"300 K": 0.33, "600 K": 1.1, "900 K": 2.0}, "undoped_conductivity_over_relaxation_time_by_axis_1e18_per_ohm_m_s": {"a": {"300 K": 0.38, "600 K": 1.2, "900 K": 2.2}, "c": {"300 K": 0.23, "600 K": 0.83, "900 K": 1.7}}, "undoped_carriers_of_each_sign_per_cm3": {"300 K": 4.9e+17, "600 K": 2.4e+18, "900 K": 6.3e+18}, "fermi_level_above_the_conduction_band_bottom_eV": {"300 K": [0.08, 0.27, null, null], "600 K": [0.12, 0.25, null, null], "900 K": [0.16, 0.24, null, null]}, "conductivity_mass_in_electron_masses": {"300 K": [0.052, 0.097, null, null], "600 K": [0.073, 0.1, null, null], "900 K": [0.1, 0.12, null, null]}, "seebeck_mass_in_electron_masses": {"300 K": [0.04, 0.064, null, null], "600 K": [0.051, 0.068, null, null], "900 K": [0.073, 0.087, null, null]}, "highest_power_factor_over_relaxation_time_1e10_W_per_m_K2_s": {"300 K": 0.62, "600 K": 3.9, "900 K": 12}, "doping_at_that_power_factor_per_cm3": {"300 K": 5e+19, "600 K": 6e+19, "900 K": 8e+19}, "seebeck_coefficient_at_that_power_factor_microvolt_per_K": {"300 K": -28, "600 K": -68, "900 K": -113}, "gap_of_these_bands_eV": 0.02}, "ground_state": {"method": "r²SCAN+rVV10", "program": "dft", "energy_above_hull_meV_per_atom": 13, "magnetic_order": "none"}, "notes_on_the_results": {"notes": ["The undoped crystal's own electrons and holes change the coefficient by 10 μV/K or more up to 10¹⁸ per cm³ at 300 K, up to 10¹⁸ at 600 K and up to 10¹⁹ at 900 K, and the second set's often at heavier doping and lower temperature too. Those values hang on the gap, and on giving electrons and holes the same relaxation time. r²SCAN usually makes a gap too narrow.", "The bands have a gap of 0.02 eV, against a gap of 0.10 eV without spin–orbit coupling. A narrow gap or an overlap can change much with the method, and these results with it.", "Within 0.3 eV of their bottom, the conduction bands have minima at Γ (one valley).", "A null Seebeck coefficient at one doping is where the Fermi level would lie over 0.5 eV beyond the gap, which wasn't calculated.", "The highest power factor is sought among the dopings of 10¹⁷ to 10²¹ per cm³ that give the coefficient the carriers' own sign, and leave the Fermi level within 0.5 eV of the gap. At 300, 600 and 900 K it is still rising at one of those limits. At 300 and 600 K its coefficient is under 100 μV/K in size, so the carriers' own conduction of heat would leave a poor thermoelectric.", "The remaining notes are on the crystal's structure and ground state.", "Another structure of this formula, one from Alexandria in space group I-4, lies 13 meV per atom below the crystal."]}, "run_times": {"this_property": ["r²SCAN single point, 2 runs (8 atoms): 10 s (36 k-points) and 14 s (147 k-points) on 4 vCPUs (AMD EPYC).", "r²SCAN single point with band energies, 3 runs (8 atoms, 5×5×5 k-mesh): from 10 s (bands at 3 k-points) to 32 s (bands at 61 k-points) on 4 vCPUs (AMD EPYC), summing to 54 s.", "r²SCAN+SOC single point with band energies, 4 runs (8 atoms, 75 k-points): from 21 s (bands at 20 k-points) to 35 s (bands at 57 k-points) on 16 vCPUs (AMD EPYC), summing to 1.9 min.", "BoltzTraP2, band interpolation and Boltzmann transport (8 atoms, 10 bands, 136 irreducible k-points): 8 s on 4 vCPUs (Intel Xeon).", "BoltzTraP2, band interpolation and search for valleys (8 atoms, 10 bands, 136 irreducible k-points): 6 s on 4 vCPUs (Intel Xeon).", "Together these used 36 vCPU-minutes."]}}